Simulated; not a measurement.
{"formula": "Ni6Zn5Ga", "space_group": "P2/m", "property": "plasma frequency and Fermi velocity", "method": {"name": "r²SCAN", "program": "The DFT code and BoltzTraP2 26.3.1", "known_error": "In our tests on 28 metals, its plasma frequencies missed the measured ones by 13% in the median and were mostly too high, most of all in the magnets Fe and FeSn, at 1.7 and 2.6 times the measured."}, "notes": ["BoltzTraP2 interpolated the bands from 3023 irreducible k-points. The sums over the Fermi surface are at 300 K, without spin–orbit coupling. The plasma frequency is Drude's, unscreened. All electrons are taken to have one mean free path λ, which isn't calculated. Correlations that make electrons heavier are left out."], "structure": {"cell": {"a": 4.201, "b": 5.357, "c": 6.262, "beta": 98.4}, "sites": [["Ni", "2i", 0, 0.2527, 0], ["Ni", "4o", 0.3379, 0.2505, 0.6695], ["Zn", "1d", 0.5, 0, 0], ["Zn", "2m", 0.1636, 0, 0.3342], ["Zn", "2n", 0.1647, 0.5, 0.3381], ["Ga", "1e", 0.5, 0.5, 0]], "relaxed_in": "r²SCAN", "starting_structure": "a calculated one from the Alexandria database"}, "values": {"plasma_frequency_eV": 6.12, "rms_fermi_velocity_1e5_m_per_s": 7.68, "resistivity_times_mean_free_path_1e-16_ohm_m2": 10.6, "lowest_plasma_frequency_eV": 5.16, "highest_plasma_frequency_eV": 7.69, "resistivity_times_mean_free_path_along_best_axis_1e-16_ohm_m2": 6.9, "resistivity_times_mean_free_path_along_worst_axis_1e-16_ohm_m2": 14.7}, "ground_state": {"method": "r²SCAN", "program": "dft", "energy_above_hull_meV_per_atom": 0, "magnetic_order": "none"}, "notes_on_the_results": {"notes": ["The plasma frequency is 7.69 eV at 25° from [101], 5.18 along b and 5.16 at 3° from [10−1], with a root mean square of 6.12. On their own k-mesh, these sums have 0.28 states per eV and atom at the Fermi level.", "The resistivity times λ is 6.90 × 10⁻¹⁶ Ω m² at 26° from [101], 14.4 along b and 14.7 at 4° from [10−1], with a harmonic mean of 10.6."]}, "run_times": {"this_property": ["r²SCAN single point with band energies, 10 runs (12 atoms, 320 k-points): from 15 s (bands at 158 k-points) to 32 s (bands at 1,007 k-points) on 16 vCPUs (AMD EPYC), summing to 4.0 min.", "BoltzTraP2, band interpolation and Boltzmann transport, 4 runs (12 atoms, 9 bands): from 11 s (413 irreducible k-points) to 65 s (3,023 irreducible k-points) on 4 vCPUs (AMD EPYC), summing to 1.8 min.", "Together these used 71 vCPU-minutes."]}}